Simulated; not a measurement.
{"formula": "Y2MnNi3As4", "space_group": "P-4m2", "property": "plasma frequency and Fermi velocity", "method": {"name": "r²SCAN", "program": "The DFT code and BoltzTraP2 26.3.1", "known_error": "In our tests on 28 metals, its plasma frequencies missed the measured ones by 13% in the median and were mostly too high, most of all in the magnets Fe and FeSn, at 1.7 and 2.6 times the measured."}, "notes": ["BoltzTraP2 interpolated the bands from 161 irreducible k-points. The sums over the Fermi surface are at 300 K, without spin–orbit coupling. The plasma frequency is Drude's, unscreened. All electrons are taken to have one mean free path λ, which isn't calculated. Correlations that make electrons heavier are left out.", "These are the figures of the magnetic order that is given, and can change much with that order.", "The remaining notes are on the crystal's structure and ground state.", "r²SCAN can give a metal moments that are too large, or that the real one lacks, and can choose the wrong order."], "values": {"plasma_frequency_eV": 2.69, "rms_fermi_velocity_1e5_m_per_s": 3.53, "resistivity_times_mean_free_path_1e-16_ohm_m2": 28.0, "lowest_plasma_frequency_eV": 1.67, "highest_plasma_frequency_eV": 3.07, "resistivity_times_mean_free_path_along_best_axis_1e-16_ohm_m2": 22.8, "resistivity_times_mean_free_path_along_worst_axis_1e-16_ohm_m2": 52.0}, "structure": {"cell": {"a": 4.127, "c": 9.687}, "sites": [["Y", "2g", 0, 0.5, 0.2602], ["Mn", "1a", 0, 0, 0], ["Ni", "1b", 0.5, 0.5, 0], ["Ni", "2g", 0, 0.5, 0.6179], ["As", "1c", 0.5, 0.5, 0.5], ["As", "1d", 0, 0, 0.5], ["As", "2g", 0, 0.5, 0.8587]], "relaxed_in": "r²SCAN", "starting_structure": "a calculated one from the Alexandria database"}, "ground_state": {"method": "r²SCAN", "program": "dft", "energy_above_hull_meV_per_atom": 113, "magnetic_order": "antiferromagnetic"}, "notes_on_the_results": {"notes": ["The plasma frequency is 3.07 eV in the ab plane and 1.67 along c, with a root mean square of 2.69. On their own k-mesh, these sums have 0.37 states per eV and atom at the Fermi level.", "The resistivity times λ is 22.8 × 10⁻¹⁶ Ω m² in the ab plane and 52.0 along c, with a harmonic mean of 28.0."]}, "run_times": {"this_property": ["r²SCAN single point with band energies, 5 runs (20 atoms, 288 k-points, spin-polarised): from 40 s (bands at 30 k-points) to 3.4 min (bands at 320 k-points) on 16 vCPUs (AMD EPYC), summing to 11 min.", "BoltzTraP2, band interpolation and Boltzmann transport, 3 runs (20 atoms, 16 bands): from 6 s (30 irreducible k-points) to 11 s (161 irreducible k-points) on 4 vCPUs (AMD EPYC), summing to 27 s.", "Together these used 2.8 vCPU-hours."]}}